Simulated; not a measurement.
{"formula": "Sr2MgAg4Sn3", "space_group": "P-4m2", "property": "optical response and colour of a metal", "method": {"name": "r²SCAN", "program": "dft", "known_error": "In our tests on 21 metals, its reflectance near 633 nm missed the measured one by 4 percentage points in the median, but by 19 to 28 in copper, TiN and AuAl₂, and in an earlier test by 38 in VN."}, "notes": ["The spectrum is that of independent particles, without local fields or spin–orbit coupling. The free electrons' damping isn't calculated, but taken as 0.1 eV. The transitions between bands are smeared by 0.1 eV, and their lifetimes, which would smooth peaks and dips, are left out.", "A reflectance is a flat surface's at normal incidence, and the colour is that of its mirror reflection in daylight. They and ε are means over polarisations. The film is free-standing and has that mean ε, and the sunlight is AM1.5G. The sphere is far smaller than the wavelength, and a value for a range is a mean over photon energy. The dip is the lowest clear local minimum from 390 to 750 nm, and its place is only rough.", "r²SCAN puts the filled d bands of Ag too high, so any transitions from them begin too low, in a true metal by some tenths of an eV.", "The lowest plasmon is taken as the first energy at which ε₁ rises through zero with an ε₂ under 2, or under 5 if that zero is sharp. The strongest peak of energy loss can lie far higher. Over 8 eV ε₁ often grazes zero, so the plasmon can be many eV wide, and another zero could have counted. Its energy hasn't been tested against measurement."], "structure": {"cell": {"a": 4.66, "c": 11.578}, "sites": [["Sr", "2g", 0, 0.5, 0.2616], ["Mg", "1a", 0, 0, 0], ["Ag", "1c", 0.5, 0.5, 0.5], ["Ag", "1d", 0, 0, 0.5], ["Ag", "2g", 0, 0.5, 0.8673], ["Sn", "1b", 0.5, 0.5, 0], ["Sn", "2g", 0, 0.5, 0.6336]], "relaxed_in": "r²SCAN", "starting_structure": "a calculated one from the Alexandria database"}, "values": {"unscreened_plasma_energy_of_free_electrons_eV": 4.46, "least_unscreened_plasma_energy_over_polarisations_eV": 4.17, "polarisation_of_plasmon_and_onset": "none, as they are those of the mean ε", "lowest_plasmon_eV": 10.93, "interband_onset_eV": null, "reflectance_percent": {"450 nm": 43, "550 nm": 55, "633 nm": 56, "650 nm": 57}, "permittivity_at_633_nm": {"ε1": -4.1, "ε2": 10}, "dip_in_reflectance": {"wavelength_nm": 400, "reflectance_percent": 42}, "interband_ε2": {"0.5 eV": 73, "0.75 eV": 32, "1 eV": 22, "1.25 eV": 19, "1.5 eV": 16, "2 eV": 10, "3 eV": 9.3, "5 eV": 4.9}, "plasmonic_quality_−ε1/ε2_at_633_nm": 0.4, "colour_CIELAB": {"L*": 78, "a*": -2, "b*": 10, "C*": 10}, "sunlight_absorbed_by_an_opaque_piece_percent": 40, "daylight_through_a_10_nm_film_percent": 37, "width_of_hyperbolic_range_eV": 0.0, "absorption_of_a_small_sphere_in_water_um2_per_um3": {"400 to 700 nm": 24, "700 to 1350 nm": 7.0}, "mean_interband_ε2_from_800_to_2500_nm": 28}, "ground_state": {"method": "r²SCAN", "program": "dft", "energy_above_hull_meV_per_atom": 42, "magnetic_order": "none"}, "notes_on_the_results": {"notes": ["The free electrons' plasma energy is 4.46 eV (4.6 across c and 4.2 along c). With the transitions between bands, the lowest plasmon lies at 10.93 eV, where the mean ε₁ rises through zero and ε₂, with the free electrons' part, is 0.88.", "The mean ε₂ of the transitions between bands is already over 1 at 0.3 eV, the lowest energy that is looked at, so no onset is given. A clear window, in which it stays under 1 just above the plasmon, is looked for only where the plasmon lies under 5 eV.", "At 633 nm, by axis, ε is 0.33 + 12i across c and −13 + 7.6i along c. Depending on the polarisation, it reflects 45% across c and 78% along c, a contrast of 33 points.", "The absorption of a small sphere of it in water has no strong, clear peak between 0.5 and 5 eV, but rises to 99 μm² per μm³ by 5 eV. The sphere's plasmon needs ε₁ near −3.5 and a small ε₂.", "From 1.95 eV to 2.29 eV, ε₁ is negative for one polarisation and positive for another, and that is the widest of several such stretches. But to count as hyperbolic it has to be larger in size than ε₂ in both, and no such range is 0.05 eV wide. Within that stretch it comes nearest at 2.07 eV, where ε is 1.7 + 13i across c and −11 + 5.8i along c."]}, "run_times": {"this_property": ["r²SCAN single point with independent-particle optics (10 atoms, 256 k-points, 128-point k-mesh for the optics, 157 bands, k·p interpolation between the k-points): 2.0 min on 4 vCPUs (AMD EPYC)."]}}